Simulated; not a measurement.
{"formula": "Mg2SnGeP4", "space_group": "I-4", "property": "electronic permittivity and Born charges", "method": {"name": "HSE06 perturbation theory, with the ions held, on the structure from r²SCAN", "program": "dft", "known_error": "In our tests of HSE06 on 19 crystals without moments, the electronic permittivity was typically 2% from the measured one, and at worst 35% too low."}, "notes": ["The indices and the reflectance, at normal incidence, hold well below the gap and above the vibrations, and the polarisability is by Clausius and Mossotti's relation. A single permittivity is a mean over directions, and the single index and the reflectance follow from the mean electronic permittivity. The principal indices are listed lowest first, and the birefringence is their spread.", "Tensors have x along a and y in the plane of a and b, and a Born tensor is that of the atom at its site's listed position, with a row for each direction of the field. An element's sites are numbered in the structure's order.", "The structure's stability wasn't tested in HSE06.", "The values leave out spin–orbit coupling.", "The remaining notes are on the crystal's structure and ground state.", "The gap in r²SCAN is typically 20 to 30% too narrow, by our tests."], "structure": {"cell": {"a": 5.828, "c": 11.08}, "sites": [["Mg", "2a", 0, 0, 0], ["Mg", "2c", 0, 0.5, 0.25], ["Sn", "2b", 0, 0, 0.5], ["Ge", "2d", 0, 0.5, 0.75], ["P", "8g", 0.2329, 0.2652, 0.6309]], "relaxed_in": "r²SCAN", "starting_structure": "a calculated one from the Open Quantum Materials Database"}, "values": {"electronic_permittivity": 7.9, "refractive_index": 2.81, "principal_refractive_indices": [2.779, 2.779, 2.874], "birefringence": 0.095, "reflectance_below_the_gap": 0.226, "electronic_polarisability_Å3_per_formula_unit": 31.3, "electronic_permittivity_tensor": [[7.72, 0, 0], [0, 7.72, 0], [0, 0, 8.26]], "born_charges_e": [{"site": "Mg1", "mean": 1.86, "tensor": [[1.97, 0.27, 0], [-0.27, 1.97, 0], [0, 0, 1.65]]}, {"site": "Mg2", "mean": 1.92, "tensor": [[2.1, -0.3, 0], [0.3, 2.1, 0], [0, 0, 1.57]]}, {"site": "Sn", "mean": 2.57, "tensor": [[2.47, -0.47, 0], [0.47, 2.47, 0], [0, 0, 2.78]]}, {"site": "Ge", "mean": 2.34, "tensor": [[2.25, 0.67, 0], [-0.67, 2.25, 0], [0, 0, 2.54]]}, {"site": "P", "mean": -2.17, "tensor": [[-2.1, 0.04, 0.11], [0.12, -2.29, -0.09], [0.14, 0.04, -2.13]]}]}, "ground_state": {"method": "r²SCAN", "program": "dft", "energy_above_hull_meV_per_atom": 7, "magnetic_order": "none"}, "run_times": {"this_property": ["HSE06 single point (8 atoms, 3×3×3 k-mesh): 12 s on 16 vCPUs (AMD EPYC).", "HSE06 DFPT permittivity and Born charges with their ground state (8 atoms, 3×3×3 k-mesh, 4×4×4 k-mesh for the field's response in a reduced basis, 2×2×2 k-mesh for the exact exchange in that response): 3.2 min on 32 vCPUs (AMD EPYC).", "Together these used 1.7 vCPU-hours."]}}